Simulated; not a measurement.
{"formula": "CoMnCrO4", "space_group": "P4_122", "property": "refractive index and optical absorption", "method": {"name": "r²SCAN+U by independent particles, moved to HSE06's gap, without excitons, local fields, phonons or spin–orbit coupling", "program": "dft", "known_error": "In our test on pyrite, in which so large a shift was set by d levels, this method put the edge of absorption over 1 eV too high."}, "notes": ["In a magnet one shift for all transitions is crude, and those within an ion's own shell, which colour many such crystals, are missing. Its magnetic order, with its orbitals, has less symmetry than the given structure, and so adds to any difference between polarisations. Domains, or warmth, would average that part out.", "The onsets share the error of HSE06's gap. In our tests on 44 magnetic insulators of 3d metals, HSE06 missed the measured gap, mostly an edge of absorption, by 0.7 eV on average, and was usually too wide.", "The remaining notes are on the crystal's structure and ground state.", "In our tests on oxides, the gap in r²SCAN with a U missed measured ones by 0.5 eV on average, and was about as often too wide as too narrow.", "r²SCAN+U can choose the wrong magnetic order, or give one to a crystal that really has none."], "caution": "Some of these results are doubtful; see the notes after them.", "values": {"refractive_index_at_long_wavelengths": 2.24, "electronic_permittivity": 5.01, "refractive_index_at_589_nm": 2.34, "birefringence_at_long_wavelengths": 0.002, "birefringence_at_589_nm": 0.003, "abbe_number": 15, "onset_of_direct_absorption_at_1_per_μm_eV": 3.36, "onset_above_band_gap_eV": 0.21, "onset_of_direct_absorption_at_10_per_μm_eV": 3.65, "direct_absorption_at_589_nm_per_μm": 0, "efficiency_of_an_ideal_solar_cell_0.5_μm_thick_by_direct_absorption_percent": 1.8}, "structure": {"cell": {"a": 5.887, "c": 8.315}, "sites": [["Co", "4a", 0, 0.2453, 0], ["Mn", "4c", 0.2483, 0.2483, 0.375], ["Cr", "4b", 0.5, 0.2461, 0], ["O", "8d", 0.0268, 0.2435, 0.7681], ["O", "8d", 0.2433, 0.4674, 0.9888]], "relaxed_in": "r²SCAN+U (U = 2.3 eV on Co, 1.7 eV on Mn and 1 eV on Cr)", "starting_structure": "a calculated one from the Open Quantum Materials Database"}, "ground_state": {"method": "r²SCAN+U", "program": "dft", "energy_above_hull_meV_per_atom": 73, "magnetic_order": "antiferromagnetic"}, "notes_on_the_results": {"notes": ["The shift to HSE06's gap, of 1.23 eV, is probably set by d or f levels. It would then be false for the other transitions, and this spectrum far from the real one.", "Every transition is moved up by 1.23 eV, which makes the least direct gap 3.32 eV, as in HSE06. The band gap in HSE06 is 3.16 eV, and without phonons nothing is absorbed between the two.", "The transition across r²SCAN+U's least direct gap, at M, is weak: its Kane energy 2|p|²/m is 0.10 eV, as a mean over polarisations (0.15 across c and 0.00 along c). The first transition at that point whose mean Kane energy is 1 eV or more lies 2.39 eV higher.", "Some polarisation reaches 1 per μm at 3.33 eV, and at 3.48 eV all of them do, a spread of 0.14 eV. By axis, it is first reached at 3.35 eV across c and 3.47 eV along c.", "Up to 10 eV, the mean ε₂, smoothed by 0.1 eV, has peaks of 4.3 at 4.1 eV, 5.7 at 6.6 eV, 5.8 at 7.6 eV and 4.9 at 9.1 eV.", "Sunlight (AM1.5G) offers 1.2 mA/cm² above the band gap of 3.16 eV, of which a film 500 nm thick on a mirror, with no reflection at its front, absorbs 0.7 by direct transitions. With only the radiative loss of a perfect absorber with that gap, a film's efficiency would be 1.8%.", "The order of its spins splits polarisations that the given structure makes alike, so the spread of the onsets is unsure, and the birefringence may owe something to that order.", "If this gap lies between the filled and the empty d levels of Co, HSE06 may overstate it, since in pyrite it sets such levels over 1 eV farther apart than GW does (Zhang and Jiang, 2021, Front. Chem. 9, 747972). The onsets would then be too high, and the index too low."]}, "run_times": {"this_property": ["HSE06 single point with band energies (28 atoms, 24 k-points, bands at 5 k-points, spin-polarised): 3.6 min on 16 vCPUs (Intel Xeon).", "r²SCAN+U single point with independent-particle optics (28 atoms, 192 k-points, 48-point k-mesh for the optics, 270 bands, k·p interpolation between the k-points, spin-polarised): 3.1 min on 16 vCPUs (AMD EPYC).", "r²SCAN+U single point with independent-particle optics (28 atoms, 192 k-points, 1 k-point for the optics, 97 empty bands, spin-polarised): 14 min on 16 vCPUs (Intel Xeon).", "Together these used 5.4 vCPU-hours."]}}